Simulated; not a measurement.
{"material": "amorphous SiO₂/largely crystalline HfO₂ with an oxide layer of Pr, at 3.6×10¹⁴ cations/cm²", "family": "thinner and thicker dipole layers between amorphous silica and largely crystalline hafnia", "design": {"dopant": "Pr", "codopant": null, "share": 50, "cations": 4}, "added_cations_1e14_per_cm2": {"Pr": 3.63}, "method": "Learned potentials made this structure. NEP89 quenched the two films, and PET-MAD relaxed them, and then, with every mass set to 25 u, melted the middle of the stack at 5000 K, held it at 3200 K for 4.5 ps, cooled it to 1400 K in 9 ps and then to 100 K, and relaxed it. r²SCAN in our DFT code at 500 eV (PAW, Γ point, dipole correction) then relaxed it for up to 12 steps, towards 0.12 eV/Å. Atoms tagged 0 stayed where the potentials put them, and those tagged 2 moved as one body. The undoped stacks' and crystalline oxides' values were calculated beforehand in our DFT code, with the same PAW files. A threshold shift is the vacuum step of a blank, which is the same stack with a layer of HfO₂, less this stack's. The learned potential is poor for open 4f shells, so it melted La in place of Pr, and only the DFT relaxation tells the two apart. There Pr is trivalent, with its 4f electrons held in the core, so their levels are left out of the gap. The blank's layer has as many cations as this one. What HSE06 adds to the blank is taken from a blank with eight. No cell was tested for whether bonds still join the silica to the hafnia.", "check_against_measurements": "At this dose the method failed its check. With La, Al and Y, mean shifts from the blank were 0.165 V off, where predicting no shift gives 0.166, though the three came out in the measured order. From the stack with no layer, which wasn't the check's zero, they were 0.05 V off. The measured values were interpolated or scaled from other doses, and the other elements and quantities are unchecked at this one. No measured shift was compared for Pr.", "limits": "There is no silicon channel, gate metal or fixed charge, and the layer was put at the interface by hand. The potentials have no explicit long-range electrostatics. PET-MAD's energies favour large dipoles more than r²SCAN's do, so it probably exaggerates differences between layers. The slab's free faces can set its gap. The melt's height is fixed by an assumed volume for each oxide, which the added thickness mostly repeats.", "note": "This is one small glass. Its step scatters from glass to glass by 0.6 to 1.2 V, depending on the layer, so only the mean of many is a prediction. A state's shares are as our DFT code divides it among the atoms, and another division would give other shares.", "caution": "Some of these results are doubtful; see the notes after them.", "zero_of_the_shifts": "The blank only adds HfO₂ to HfO₂, which should shift nothing, yet its vacuum step lies 0.21 ± 0.05 V from that of the stack with no layer, for an unknown cause. So the zero of these shifts is unsure by about that much, and those from the blank were mostly more negative than the measured ones.", "threshold_shift_of_all_cells_V": {"mean": -0.309, "standard_error": 0.072, "cells": 127, "mean_from_the_stack_with_no_layer": -0.095}, "left_out_of_the_mean_because": "the gap was under 0.2 eV", "r2SCAN": {"vacuum_step_hafnia_less_silica_eV": -0.377, "slab_gap_eV": 0.036, "highest_filled_state_shares": {"O": 0.65, "Si": 0.33, "Hf": 0.02, "Pr": 0.0}, "lowest_empty_state_shares": {"O": 0.77, "Si": 0.2, "Hf": 0.02, "Pr": 0.0}, "threshold_shift_V": -0.852, "largest_force_left_eV_per_angstrom": 0.117, "dopants": {"Pr": {"effective_coordination_number": 5.89, "oxygen_bond_angstrom": 2.418, "share_of_its_oxygens_on_Si": 0.4, "share_of_its_oxygens_on_Hf": 0.7}}, "Si_O_Si_bridges": 42, "oxygens_on_one_Si": 10, "O_O_bonds": 0}, "structure_from_the_learned_potentials": {"cell_angstrom": [10.5, 10.5, 28.0], "elements": "O Si Si O O O Si O O O O Si O Si Si O Si Si O O O Si Si O O O O O O O O O Si O O O Si Si O O O Si O O O O Si O Si O Si O O O O Si O O Si Si O O Si Si O O Si O Si O O O Hf O O Hf O O Hf O O O Hf Hf Hf O O Hf O O Hf O O Hf O O O Hf O O O O O O Hf Hf O O O O O O O O O O O Hf Hf O O O O O O Hf Hf O O Hf O O Hf Hf Hf O O O O Hf O Hf Hf Hf O O O O Pr Pr Pr O Pr O", "tags": "1101111001111010111110111011011110010100000000110000011001111100100100001221221122211221221112221111111221112112122212211121221222112222211112211111111111", "positions_angstrom": [[1.678, 2.559, 9.442], [1.535, 7.946, 9.399], [0.545, 3.571, 8.845], [9.35, 1.985, 13.2], [10.464, 4.47, 10.035], [7.143, 2.124, 11.648], [1.589, 0.055, 14.648], [4.433, 6.752, 5.258], [5.133, 9.379, 5.754], [8.219, 9.261, 10.224], [3.236, 3.22, 11.63], [9.974, 5.938, 10.522], [8.165, 10.408, 12.487], [8.955, 9.348, 6.894], [5.16, 9.77, 12.034], [5.259, 4.156, 5.314], [9.525, 6.783, 13.44], [7.831, 8.962, 11.792], [8.668, 7.954, 12.681], [4.409, 2.015, 9.562], [8.495, 4.222, 12.178], [8.358, 6.497, 8.148], [2.268, 9.883, 11.8], [5.905, 4.148, 12.724], [2.64, 0.788, 11.127], [4.256, 7.725, 7.695], [8.549, 6.28, 9.769], [10.261, 6.148, 12.096], [6.817, 6.023, 8.072], [5.388, 0.282, 13.248], [0.234, 3.863, 18.508], [6.282, 8.583, 12.021], [5.588, 0.894, 9.362], [9.848, 2.943, 7.87], [9.446, 10.3, 8.108], [3.662, 9.15, 12.259], [4.066, 5.213, 5.692], [2.971, 2.224, 10.432], [5.896, 3.523, 7.724], [5.955, 1.586, 5.798], [10.474, 4.151, 5.581], [6.244, 3.152, 6.178], [1.408, 8.662, 7.931], [2.59, 8.597, 5.691], [10.284, 9.016, 5.969], [8.441, 7.936, 7.468], [7.042, 3.789, 11.691], [9.414, 1.106, 10.543], [6.064, 0.06, 6.412], [7.864, 3.404, 5.992], [1.165, 8.214, 6.398], [2.559, 4.74, 5.244], [1.379, 4.453, 7.747], [7.236, 1.08, 9.229], [0.362, 0.876, 15.273], [1.242, 4.994, 6.196], [0.971, 6.608, 6.227], [2.674, 6.762, 9.44], [8.583, 1.413, 11.931], [8.587, 0.19, 9.469], [5.304, 10.347, 10.534], [6.776, 4.194, 10.118], [9.262, 3.897, 6.656], [3.867, 6.323, 8.485], [1.662, 8.998, 10.585], [5.434, 0.229, 7.912], [4.122, 8.143, 6.097], [0.237, 7.083, 9.657], [6.134, 4.733, 8.785], [9.126, 5.378, 7.298], [7.634, 10.082, 6.255], [3.843, 5.244, 7.291], [5.604, 10.383, 18.58], [5.554, 7.704, 20.939], [5.553, 10.427, 20.746], [0.493, 7.839, 16.454], [9.054, 7.703, 20.938], [7.306, 5.217, 22.7], [8.737, 3.73, 14.235], [2.198, 1.291, 17.205], [9.056, 10.426, 20.746], [0.303, 2.776, 22.75], [9.054, 3.924, 22.327], [0.468, 2.487, 16.926], [9.287, 10.17, 18.418], [3.803, 5.218, 22.701], [9.052, 2.452, 20.938], [3.67, 5.725, 15.798], [3.803, 8.026, 22.753], [7.304, 2.776, 22.756], [9.213, 5.272, 18.594], [9.501, 6.534, 17.068], [0.33, 1.001, 19.068], [9.055, 9.173, 22.329], [0.305, 8.025, 22.752], [0.305, 10.468, 22.703], [5.242, 6.204, 16.896], [2.212, 10.345, 18.58], [3.024, 0.804, 14.562], [3.978, 7.132, 14.604], [2.116, 3.796, 16.884], [0.646, 9.076, 18.229], [1.842, 9.224, 15.591], [0.303, 5.218, 22.701], [2.055, 3.923, 22.327], [7.236, 2.369, 17.257], [5.708, 3.523, 17.798], [9.294, 9.128, 16.563], [7.304, 10.466, 22.703], [9.043, 1.235, 17.147], [3.894, 1.173, 19.145], [9.056, 5.177, 20.743], [7.192, 1.294, 19.073], [2.055, 10.426, 20.746], [5.555, 5.178, 20.744], [5.555, 2.452, 20.94], [3.944, 9.385, 17.901], [5.555, 3.924, 22.328], [7.304, 6.588, 21.227], [1.278, 10.037, 13.073], [7.312, 9.252, 18.391], [8.574, 5.787, 14.302], [2.055, 2.452, 20.938], [0.02, 7.454, 14.512], [3.804, 2.776, 22.753], [3.804, 1.337, 21.229], [3.83, 2.633, 17.317], [7.305, 8.025, 22.755], [2.053, 5.177, 20.744], [2.054, 9.173, 22.328], [8.283, 3.99, 17.445], [3.72, 6.394, 19.174], [0.303, 6.588, 21.226], [5.555, 9.174, 22.329], [0.303, 1.337, 21.228], [2.054, 7.704, 20.936], [3.804, 10.467, 22.704], [10.268, 3.522, 15.397], [0.399, 6.36, 19.203], [1.948, 5.136, 18.558], [7.458, 2.469, 15.182], [7.303, 1.338, 21.229], [3.804, 6.588, 21.226], [5.334, 5.266, 18.696], [2.056, 6.452, 16.87], [4.2, 3.746, 15.488], [6.704, 9.181, 15.388], [7.258, 6.162, 19.023], [7.405, 7.477, 16.64], [8.542, 0.168, 14.925], [4.475, 2.521, 13.465], [5.464, 1.084, 16.918], [4.384, 9.347, 15.225], [3.617, 3.941, 18.839]]}, "structure_after_r2SCAN": {"cell_angstrom": [10.5, 10.5, 28.0], "elements": "O Si Si O O O Si O O O O Si O Si Si O Si Si O O O Si Si O O O O O O O O O Si O O O Si Si O O O Si O O O O Si O Si O Si O O O O Si O O Si Si O O Si Si O O Si O Si O O O Hf O O Hf O O Hf O O O Hf Hf Hf O O Hf O O Hf O O Hf O O O Hf O O O O O O Hf Hf O O O O O O O O O O O Hf Hf O O O O O O Hf Hf O O Hf O O Hf Hf Hf O O O O Hf O Hf Hf Hf O O O O Pr Pr Pr O Pr O", "tags": "1101111001111010111110111011011110010100000000110000011001111100100100001221221122211221221112221111111221112112122212211121221222112222211112211111111111", "positions_angstrom": [[1.709, 2.582, 9.41], [1.503, 7.882, 9.37], [0.545, 3.571, 8.845], [9.543, 2.175, 13.019], [10.427, 4.416, 10.058], [7.194, 2.343, 11.734], [1.859, 0.165, 14.516], [4.433, 6.752, 5.258], [5.133, 9.379, 5.754], [8.329, 9.336, 10.248], [3.264, 3.088, 11.613], [9.966, 5.916, 10.475], [8.177, 10.597, 12.436], [8.955, 9.348, 6.894], [5.22, 9.702, 11.935], [5.259, 4.156, 5.314], [9.781, 6.972, 13.368], [7.945, 9.09, 11.818], [8.886, 8.212, 12.764], [4.458, 2.031, 9.54], [8.54, 4.506, 12.095], [8.358, 6.497, 8.148], [2.314, 9.814, 11.668], [5.915, 4.418, 12.711], [2.637, 0.644, 10.838], [4.256, 7.725, 7.695], [8.528, 6.304, 9.78], [10.394, 6.321, 11.98], [6.817, 6.023, 8.072], [5.427, 0.273, 13.099], [0.649, 4.042, 18.234], [6.421, 8.591, 12.004], [5.621, 0.903, 9.338], [9.848, 2.943, 7.87], [9.446, 10.3, 8.108], [3.721, 9.074, 12.048], [4.066, 5.213, 5.692], [2.986, 2.154, 10.36], [5.896, 3.523, 7.724], [5.955, 1.586, 5.798], [10.474, 4.151, 5.581], [6.244, 3.152, 6.178], [1.408, 8.662, 7.931], [2.59, 8.597, 5.691], [10.284, 9.016, 5.969], [8.441, 7.936, 7.468], [7.075, 4.012, 11.725], [9.431, 1.246, 10.464], [6.064, 0.06, 6.412], [7.864, 3.404, 5.992], [1.165, 8.214, 6.398], [2.559, 4.74, 5.244], [1.379, 4.453, 7.747], [7.255, 1.136, 9.23], [0.652, 1.009, 15.14], [1.242, 4.994, 6.196], [0.971, 6.608, 6.227], [2.735, 6.769, 9.494], [8.637, 1.58, 11.858], [8.619, 0.251, 9.45], [5.388, 10.301, 10.457], [6.702, 4.265, 10.151], [9.262, 3.897, 6.656], [3.867, 6.323, 8.485], [1.51, 8.856, 10.631], [5.434, 0.229, 7.912], [4.122, 8.143, 6.097], [0.259, 6.905, 9.431], [6.134, 4.733, 8.785], [9.126, 5.378, 7.298], [7.634, 10.082, 6.255], [3.843, 5.244, 7.291], [5.966, 10.546, 18.383], [5.919, 7.921, 20.681], [5.917, 10.644, 20.488], [0.831, 7.968, 16.318], [9.418, 7.92, 20.68], [7.67, 5.434, 22.442], [9.036, 3.871, 14.141], [2.555, 1.419, 16.969], [9.421, 10.644, 20.488], [0.668, 2.994, 22.492], [9.418, 4.141, 22.069], [0.774, 2.515, 16.763], [9.618, 10.32, 18.226], [4.167, 5.435, 22.443], [9.416, 2.67, 20.68], [4.048, 5.986, 15.5], [4.167, 8.243, 22.495], [7.668, 2.993, 22.498], [9.579, 5.423, 18.36], [9.826, 6.656, 16.826], [0.684, 1.215, 18.755], [9.42, 9.39, 22.071], [0.669, 8.242, 22.494], [0.669, 10.685, 22.445], [5.619, 6.378, 16.619], [2.553, 10.489, 18.363], [3.256, 0.952, 14.402], [4.335, 7.436, 14.385], [2.459, 3.907, 16.697], [0.977, 9.237, 18.078], [2.155, 9.375, 15.49], [0.667, 5.435, 22.443], [2.419, 4.14, 22.069], [7.543, 2.529, 17.042], [6.033, 3.738, 17.473], [9.647, 9.253, 16.393], [7.668, 10.683, 22.445], [9.335, 1.371, 16.94], [4.237, 1.368, 18.891], [9.42, 5.394, 20.485], [7.51, 1.473, 18.832], [2.419, 10.643, 20.488], [5.919, 5.395, 20.487], [5.919, 2.67, 20.682], [4.296, 9.555, 17.708], [5.919, 4.141, 22.07], [7.668, 6.806, 20.969], [1.438, 10.119, 12.999], [7.661, 9.412, 18.207], [8.85, 5.954, 14.236], [2.419, 2.669, 20.68], [0.38, 7.576, 14.363], [4.168, 2.994, 22.496], [4.168, 1.554, 20.971], [4.176, 2.766, 17.198], [7.669, 8.242, 22.497], [2.417, 5.394, 20.486], [2.419, 9.39, 22.07], [8.638, 4.118, 17.246], [4.089, 6.605, 18.891], [0.667, 6.805, 20.968], [5.919, 9.391, 22.071], [0.667, 1.554, 20.97], [2.418, 7.921, 20.678], [4.168, 10.684, 22.446], [10.577, 3.623, 15.238], [0.777, 6.559, 18.906], [2.353, 5.36, 18.34], [7.738, 2.591, 14.987], [7.667, 1.555, 20.971], [4.168, 6.806, 20.969], [5.694, 5.457, 18.446], [2.454, 6.606, 16.61], [4.358, 3.9, 15.287], [7.012, 9.42, 15.291], [7.624, 6.353, 18.737], [7.739, 7.646, 16.476], [8.86, 0.297, 14.776], [4.669, 2.548, 13.32], [5.763, 1.253, 16.704], [4.7, 9.605, 15.172], [3.991, 4.134, 18.654]]}, "notes_on_the_results": {"known_limit": "Where our DFT code holds a lanthanide's 4f shell in the core, it uses pslibrary's PAW files with an added f projector. That projector was set by agreement with VASP, so a repeat in VASP isn't wholly independent. "}, "run_times": ["melt and quench of 2 cells with the learned potential PET-MAD, 64 runs (154 atoms): 2,975 to 7,373 s each on 4 vCPUs (AMD EPYC, Intel Xeon).", "r²SCAN relaxation in our DFT code, 128 runs (154 atoms): 126 to 710 s each on 16 vCPUs (AMD EPYC, Intel Xeon).", "HSE06 single point in our DFT code, 4 runs (154 atoms): 412 to 942 s each on 16 vCPUs (AMD EPYC, Intel Xeon)."]}